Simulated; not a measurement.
{"formula": "Ag4Au3In", "space_group": "Immm", "property": "electric field gradients and quadrupole couplings", "method": {"name": "r²SCAN", "program": "dft", "known_error": "These runs use's own PAW data, which differ from the ground state's."}, "notes": ["The gradients are for atoms at rest. Vzz is the tensor's principal value of largest size. A coupling is the size of eQVzz/h, for the isotope's tabulated quadrupole moment Q (Stone, IAEA, INDC(NDS)-0833, 2021). A site's number counts its element's sites in the structure's order.", "Spin–orbit coupling is left out, which can move the gradients at and beside Au and In. In our tests it moved some heavy elements' by next to nothing, and Bi's in Bi₂Se₃ by over half."], "caution": "Some of these results are doubtful; see the notes after them.", "structure": {"cell": {"a": 4.079, "b": 4.196, "c": 16.691}, "sites": [["Ag", "4i", 0, 0, 0.2487], ["Ag", "4j", 0.5, 0, 0.1283], ["Au", "2a", 0, 0, 0], ["Au", "4j", 0.5, 0, 0.3728], ["In", "2c", 0.5, 0.5, 0]], "relaxed_in": "r²SCAN", "starting_structure": "a calculated one from the Alexandria database"}, "values": {"sites": {"Ag1": {"Vzz_1e21_V_per_m2": -0.59, "asymmetry": 0.58}, "Ag2": {"Vzz_1e21_V_per_m2": -2.59, "asymmetry": 0.8}, "Au1": {"Vzz_1e21_V_per_m2": -9.1, "asymmetry": 0.65, "Vzz_axis": "along c", "isotope": "197Au", "quadrupole_coupling_size_MHz": 120, "highest_NQR_line_MHz": 64.2}, "Au2": {"Vzz_1e21_V_per_m2": -4.37, "asymmetry": 0.79, "Vzz_axis": "along b", "isotope": "197Au", "quadrupole_coupling_size_MHz": 57.7, "highest_NQR_line_MHz": 31.7}, "In": {"Vzz_1e21_V_per_m2": -1.33, "asymmetry": 0.56, "isotope": "115In", "quadrupole_coupling_size_MHz": 24.8, "highest_NQR_line_MHz": 4.02}}}, "ground_state": {"method": "r²SCAN", "program": "dft", "energy_above_hull_meV_per_atom": 14, "magnetic_order": "none"}, "notes_on_the_results": {"notes": ["At Au2, a coarser mesh of k-points changes the gradient by 6%.", "By Löwdin's projections in the DFT code, Au1's d orbitals hold 9.73 electrons, and dxy + dx²−y² − (dxz + dyz)/2 − dz² is −0.05, with z along the axis of Vzz; Au2's d orbitals hold 9.76 electrons, and dxy + dx²−y² − (dxz + dyz)/2 − dz² is −0.02, with z along the axis of Vzz. These counts move charge from anions to cations, so they compare only between sites with like neighbours, and to about 0.03 electron. A positive imbalance makes Vzz more positive, but uneven p orbitals, which aren't counted, often outweigh it.", "The gradient at Au1 and Au2 is less sure than the known error says. Those of linear gold(I) were 11 to 38% too small, and those of square-planar gold(III) up to 1.9 mm/s off, most of all where the measured one is near zero.", "At Ag1, Ag2 and In, a coarser mesh of k-points may change the gradient by up to a quarter, or by 0.04 × 10²¹ V/m² where it is small.", "Where the asymmetry is near 1, Vzz's sign and axis say little.", "The remaining notes are on the crystal's structure and ground state.", "The crystal's relaxation moved far from the starting structure."]}, "run_times": {"this_property": ["r²SCAN single point with electric field gradients (8 atoms, 3,087 k-points): 2.1 min on 4 vCPUs (Intel Xeon).", "r²SCAN single point with electric field gradients on a coarser k-mesh as a check (8 atoms, 1,296 k-points): 1.8 min on 4 vCPUs (Intel Xeon).", "r²SCAN single point (8 atoms, 576 k-points): 34 s on 4 vCPUs (AMD EPYC).", "Together these used 18 vCPU-minutes."]}}